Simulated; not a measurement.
{"what": "The passage of one N₂ molecule from the gas through graphene with a four-atom hole (one C and its three neighbours).", "series": ["Gases through graphene with a four-atom hole (one C and its three neighbours) (the gas changes)", "N₂ through openings in graphene (the opening changes)"], "method": "Plane-wave PAW DFT in VASP 6.6.1, with Gaussian smearing of 0.05 eV, and a correction of the energy for the cell's dipole. Structures, and every value that names no other method, are from r²SCAN+rVV10 on a shifted 2×2 k-mesh, at its own lattice constant. Structures, paths and vibrations are on quicker settings (450 eV, coarser grids and softer datasets), and the values under energies are single points at 500 eV. At each minimum and top the next lower total moment was tried too. So was the next higher, if the free guest and the empty sheet have that much, if moments were opposed, or if the gap for turning a spin was under 1.2 eV. Where a low-lying state had two or more unpaired electrons on separate atoms, one start with those opposed was tried as well. The values of HSE06+D3(BJ), rev-vdW-DF2, RPBE+D3(0) are single points at those structures, from r²SCAN+rVV10's lowest spin state and any of another total within 0.4 eV, and not their own minima or saddles. D3 is added by the library dftd3, with no three-body term. Each value under energies includes the change that r²SCAN+rVV10 gave on a shifted 4×4 k-mesh. The periodic cell is neutral, with one guest, and the sheet free-standing, with no substrate or field. Spin is collinear, with no spin–orbit coupling. Energies are static, with no zero-point or thermal terms, except where they say so.", "search": "The learned potential PET-MAD-S 1.6 proposed the structures. It relaxed the gas from 36 random places and turns within the sheet, each at a fixed height and within 2.7 Å of the defect's middle, and from ten above it. From 3 of the lowest of those in which the gas and the sheet stayed whole, it pulled the gas out to both sides, which gave 3 whole ways through. r²SCAN+rVV10 followed the lowest 2 unlike ones from end to end, by our own optimiser: each image was relaxed across the path, with a spring to its proposed place, and the saddles of any highest humps were then converged with no spring. A saddle's order was tested only in the gas's own vibrations. Minima were relaxed in r²SCAN+rVV10 with every atom free and the cell fixed. No way was tried on which the gas comes out in pieces or changes atoms with the sheet, and reactions weren't searched for, so a lower route or minimum may exist.", "lab_check": "This kind missed four of its five marks against measurements, in r²SCAN+rVV10, one of them only for want of two rates. The barriers out of bilayer silica's cage for Ar, Kr and Xe are 1% under, 11% over and 22% over those that we infer from release temperatures on Ru (Zhong et al., Adv. Funct. Mater. 29, 1806583), so their rise from Ar to Xe is 57% too steep. Ten wells on graphene are 19% deeper in all than values scaled from graphite's, and neon's twice as deep. Three wells' heights are within 4%. Of twelve measured limits on rates through perfect sheets, ten are met, and for two we have no rate. We found no measured barrier for a known vacancy, boundary or hole, so those are unchecked.", "known_errors": "The search can miss a lower path or minimum. Eight random cases were searched again, harder and from another seed: seven gave the same within 2 meV, and one a top 16% higher. In cells 1.8 times as large, three cases on graphene and h-BN had tops and wells within 7%. The other functionals are at the main one's lattice constant, so part of their spread is strain. In graphene and h-BN, RPBE gains about 0.8 eV for each Å by which the sheet's bonds lengthen in all, which can be most of a low barrier, and rev-vdW-DF2 a third of that. On the chalcogenides that turns the relaxations' noise into up to 0.01 eV, or all of helium's well. ", "definitions": "Energies count from the free, relaxed gas and the empty sheet, unless they say otherwise. The path runs from above the sheet to below it. A height is that of the gas's centre of mass over the sheet's middle plane, as that lies about the opening. A well is a minimum in which the gas is whole, and none of its atoms lies within 1.2 times their covalent radii's sum of one of the sheet's. A minimum that fails that test counts as bonded, but for a noble gas's. The energy that is simply called the well's is that of the lowest before the path's first hump, or where the faces are alike, of any deeper one after its last, whose mirror image would come first. One within the opening is any between the first and last humps, and can lie outside the sheet. The contacts are the shortest, and the tightest for the atoms' covalent radii, and needn't be whole shells. An element's widening is the mean move, away from the gas and within the sheet's plane, of its atom that is nearest to the gas and any up to 0.3 Å further. A tilt is the angle of the molecule's axis from the upward normal.", "doubts": ["Some of these results are doubtful; see the notes after them."], "empty_sheet": {"cell": "C68", "lattice_constant_A": 2.456, "faces_are_alike": true, "widest_straight_channel_radius_to_the_nuclei_A": 2.25, "buckling_A": 0.0, "cell_moment_muB": {"r²SCAN+rVV10": 1.0, "HSE06+D3(BJ)": 1.0, "rev-vdW-DF2": 0.01, "RPBE+D3(0)": 0.01}, "about_the_moments": "On the finer k-mesh r²SCAN+rVV10 gives the cell 1.22 μB, so these moments come partly from the coarser one.", "about": "It was relaxed from the lowest form that an earlier search, in our DFT code, had found from starts near the plain cut. One whose atoms have hopped to other sites could be lower.", "largest_move_as_the_opening_relaxed_A": 0.43}, "free_gas": {"bonds_A": ["N–N 1.098"], "moment_muB": 0}, "outcome": "In r²SCAN+rVV10 the cell's moment at the top isn't that of the empty sheet and the free gas, so the top and any rate assume that the spin changes freely on the way. The search met a minimum in which the gas has broken, 2.19 eV under the free gas in r²SCAN+rVV10, which includes any change in the sheet's own form. The barrier to that wasn't calculated.", "energies": {"top_over_the_free_gas_eV": {"r²SCAN+rVV10": 2.46, "HSE06+D3(BJ)": 2.76, "rev-vdW-DF2": 2.37, "RPBE+D3(0)": 2.72}, "well_over_the_free_gas_eV": {"r²SCAN+rVV10": -0.118, "HSE06+D3(BJ)": -0.11, "rev-vdW-DF2": -0.112, "RPBE+D3(0)": -0.098}, "well_within_the_opening_over_the_free_gas_eV": {"r²SCAN+rVV10": -0.122, "HSE06+D3(BJ)": -0.113, "rev-vdW-DF2": -0.115, "RPBE+D3(0)": -0.102}, "bonded_minimum_over_the_free_gas_eV": {"r²SCAN+rVV10": -2.19, "HSE06+D3(BJ)": -2.45, "rev-vdW-DF2": -1.77, "RPBE+D3(0)": -0.99}, "top_over_the_well_eV": {"r²SCAN+rVV10": 2.58, "HSE06+D3(BJ)": 2.87, "rev-vdW-DF2": 2.48, "RPBE+D3(0)": 2.82}, "top_over_the_well_within_the_opening_eV": {"r²SCAN+rVV10": 2.58, "HSE06+D3(BJ)": 2.87, "rev-vdW-DF2": 2.49, "RPBE+D3(0)": 2.83}}, "agreement": {"top_over_the_free_gas": "The 4 functionals span 0.39 eV (16% of r²SCAN+rVV10's value), and agree on the sign.", "well_over_the_free_gas": "The 4 functionals span 0.020 eV (17% of r²SCAN+rVV10's value), and agree on the sign."}, "the_gas's_vibrations_per_cm": {"about": "Harmonic, with the sheet held still, and negative where imaginary. Those under about 100 are within the noise.", "free": [2467], "at_the_top": [139, 245, 347, 474, 1803], "along_the_path": -197}, "what_zero_point_energy_would_add_to_the_top_eV": 0.034, "rates": {"about": "Passages a second through one opening, from the gas at 1 bar, by harmonic transition-state theory with no tunnelling: the prefactor times exp(−top/kT). The prefactor has the ideal gas's free energy, and its vibrations and zero-point energy, free and at the top, with the sheet held still and soft or imaginary modes taken as at least 50 cm⁻¹. It counts one saddle, however many alike there are, and assumes that the opening is empty, so it's rough, by a factor of ten or more. A method whose rate would exceed that at which the gas arrives at the channel is left out.", "at_25_C": {"the_gas's_entropy_J_per_mol_K": 192, "log10_of_arrivals_per_s": 8.7, "log10_of_the_prefactor_per_s": 4.3, "log10_of_the_rate_per_s": {"r²SCAN+rVV10": -37.2, "HSE06+D3(BJ)": -42.3, "rev-vdW-DF2": -35.7, "RPBE+D3(0)": -41.6}, "spread_in_decades": 6.6}, "at_400_C": {"the_gas's_entropy_J_per_mol_K": 216, "log10_of_arrivals_per_s": 8.5, "log10_of_the_prefactor_per_s": 4.6, "log10_of_the_rate_per_s": {"r²SCAN+rVV10": -13.8, "HSE06+D3(BJ)": -16.0, "rev-vdW-DF2": -13.1, "RPBE+D3(0)": -15.7}, "spread_in_decades": 2.9}}, "well_before_the_top": {"height_A": 2.94, "from_the_axis_A": 0.22, "tilt_degrees": 82, "own_bonds_A": ["N–N 1.099"], "closest_contacts_A": ["N to C 3.39", "N to C 3.41", "N to C 3.48", "N to C 3.52", "N to C 3.55", "N to C 3.59"], "bader_charge_e": -0.01, "largest_move_of_a_sheet_atom_A": 0.0, "cell_moment_muB": {"r²SCAN+rVV10": 1.0, "HSE06+D3(BJ)": 1.0, "rev-vdW-DF2": 0.01, "RPBE+D3(0)": 0.0}}, "well_within_the_opening": {"height_A": -2.95, "from_the_axis_A": 0.24, "tilt_degrees": 83, "own_bonds_A": ["N–N 1.099"], "closest_contacts_A": ["N to C 3.40", "N to C 3.41", "N to C 3.50", "N to C 3.55", "N to C 3.57", "N to C 3.61"], "bader_charge_e": -0.01, "widening_A": {"C": 0.0}, "largest_move_of_a_sheet_atom_A": 0.0, "cell_moment_muB": {"r²SCAN+rVV10": 1.0, "HSE06+D3(BJ)": 1.0, "rev-vdW-DF2": 0.01, "RPBE+D3(0)": 0.0}}, "bonded_minimum": {"height_A": 0.46, "from_the_axis_A": 1.3, "tilt_degrees": 71, "own_bonds_A": ["N–N 2.330"], "closest_contacts_A": ["N to C 1.27", "N to C 1.32", "N to C 1.35", "N to C 1.39"], "bader_charge_e": -2.49, "largest_move_of_a_sheet_atom_A": 0.71, "sheet_bonds_opened": ["C–C from 1.51 to 2.28 Å", "C–C from 1.74 to 2.31 Å"], "cell_moment_muB": 0}, "top_of_the_path": {"height_A": 1.67, "from_the_axis_A": 1.03, "tilt_degrees": 61, "own_bonds_A": ["N–N 1.155"], "closest_contacts_A": ["N to C 1.46"], "bader_charge_e": -0.35, "widening_A": {"C": 0.11}, "largest_move_of_a_sheet_atom_A": 0.41, "sheet_bonds_opened": ["C–C from 1.73 to 2.34 Å"], "cell_moment_muB": {"r²SCAN+rVV10": 0.0, "HSE06+D3(BJ)": 2.0, "rev-vdW-DF2": 0.0, "RPBE+D3(0)": 0.0}, "about_the_moments": "On so coarse a k-mesh a hybrid can give a sheet with little or no gap a false moment.", "energy_of_deforming_the_sheet_alone_eV": 1.11}, "path": {"about": "In r²SCAN+rVV10 on the quicker settings and the coarser mesh, with the smearing's entropy. Here energies count from the first image, in which the gas is already near the sheet, at about -0.10 eV from the free gas. The images include the saddles that were climbed. The others are only roughly relaxed, on springs, and can lie a few per cent over those. Of two humps that mirror each other only one was climbed.", "images_height_A": [3.33, 2.85, 2.37, 1.97, 1.67, 1.39, 0.89, 0.45, 0.0, -0.44, -0.88, -1.23, -1.52, -1.9, -2.37, -2.68, -2.7, -2.58, -2.6, -2.94, -3.3, -3.31, -3.3, -3.3, -3.33, -3.32, -3.31, -3.32, -3.34], "images_eV": [0.0, -0.01, 0.1, 0.59, 2.53, 1.09, 0.49, 0.48, 0.6, 0.48, 0.49, 0.79, 1.22, 1.7, 0.6, 0.41, 0.32, 0.45, 0.33, 0.07, 0.01, 0.0, 0.0, 0.0, 0.0, 0.0, 0.0, 0.0, 0.01], "images_tilt_degrees": [85, 82, 79, 81, 61, 48, 60, 74, 90, 74, 59, 37, 15, 22, 34, 41, 46, 54, 64, 76, 78, 84, 87, 86, 79, 84, 89, 89, 84], "images_cell_moment_muB": [1.0, 1.0, 1.0, 1.0, 0.0, 2.0, 0.0, 0.0, 0.0, 0.0, 0.0, 2.0, 2.0, 1.1, 1.0, 1.0, 1.0, 2.0, 1.0, 1.0, 1.0, 1.0, 1.0, 1.0, 1.0, 1.0, 1.0, 1.0, 1.0], "saddles": [{"height_A": 1.67, "eV": 2.53}]}, "structures": {"about": "Cartesian positions in Å, from r²SCAN+rVV10, of the guest and then of 24 of the sheet's atoms about its way.", "cell": [[14.737, 0.0, 0.0], [-7.368, 12.762, 0.0], [0.0, 0.0, 14.0]], "empty": ["C -0.87 2.08 0.00", "C -1.16 3.49 0.00", "C 2.44 -4.19 0.00", "C 1.37 -1.79 0.00", "C 2.45 -2.76 0.00", "C 2.23 -0.29 0.00", "C 3.61 -0.74 0.00", "C 0.87 2.08 0.00", "C 2.08 1.20 0.00", "C 0.00 4.28 0.00", "C 1.16 3.50 0.00", "C 3.71 -2.14 0.00", "C 4.84 -0.02 0.00", "C 3.50 2.02 0.00", "C 4.80 1.39 0.00", "C 3.61 3.47 0.00", "C -3.61 -0.74 0.00", "C -2.45 -2.76 0.00", "C -2.24 -0.29 0.00", "C -2.09 1.21 0.00", "C 0.00 -4.04 0.00", "C 1.20 -4.86 0.00", "C -1.37 -1.79 0.00", "C 0.00 -2.41 0.00"], "well_before_the_top": ["N 0.63 -0.43 3.01", "N -0.25 0.21 2.86", "C -0.87 2.08 0.00", "C -1.16 3.49 0.00", "C 2.44 -4.19 0.00", "C 1.37 -1.79 0.00", "C 2.45 -2.76 0.00", "C 2.23 -0.29 0.00", "C 3.61 -0.74 0.00", "C 0.87 2.08 0.00", "C 2.08 1.20 0.00", "C 0.00 4.28 0.00", "C 1.16 3.50 0.00", "C 3.71 -2.14 0.00", "C 4.84 -0.02 0.00", "C 3.50 2.02 0.00", "C 4.80 1.39 0.00", "C 3.61 3.47 0.00", "C -3.61 -0.74 0.00", "C -2.45 -2.76 0.00", "C -2.24 -0.28 0.00", "C -2.09 1.21 0.00", "C 0.00 -4.04 0.00", "C 1.20 -4.86 0.00", "C -1.37 -1.79 0.00", "C 0.00 -2.41 0.00"], "well_within_the_opening": ["N -0.30 0.09 -2.88", "N 0.69 -0.37 -3.02", "C -0.87 2.08 0.00", "C -1.16 3.49 0.00", "C 2.44 -4.19 0.00", "C 1.37 -1.79 0.00", "C 2.45 -2.76 0.00", "C 2.23 -0.29 0.00", "C 3.61 -0.74 0.00", "C 0.87 2.08 0.00", "C 2.08 1.20 0.00", "C 0.00 4.28 0.00", "C 1.16 3.50 0.00", "C 3.71 -2.14 0.00", "C 4.84 -0.02 0.00", "C 3.50 2.02 0.00", "C 4.80 1.39 0.00", "C 3.61 3.47 0.00", "C -3.61 -0.74 0.00", "C -2.45 -2.76 0.00", "C -2.24 -0.29 0.00", "C -2.09 1.21 0.00", "C 0.00 -4.04 0.00", "C 1.20 -4.86 0.00", "C -1.37 -1.79 0.00", "C 0.00 -2.41 0.00"], "bonded_minimum": ["N -1.32 -0.78 0.19", "N 0.66 -1.73 0.97", "C -1.03 2.13 0.05", "C -1.20 3.53 0.02", "C 2.44 -4.15 0.01", "C 1.73 -1.53 0.29", "C 2.56 -2.71 -0.13", "C 2.46 -0.23 0.12", "C 3.75 -0.71 -0.18", "C 0.97 2.07 0.10", "C 2.21 1.24 0.11", "C -0.01 4.27 0.01", "C 1.17 3.47 0.06", "C 3.79 -2.14 -0.28", "C 4.94 0.01 -0.20", "C 3.55 2.03 0.06", "C 4.86 1.41 -0.04", "C 3.62 3.46 0.09", "C -3.69 -0.72 -0.03", "C -2.55 -2.87 0.11", "C -2.41 -0.07 0.05", "C -2.28 1.39 0.02", "C -0.03 -4.18 0.36", "C 1.22 -4.89 0.22", "C -1.39 -2.12 0.30", "C -0.16 -2.78 0.59"], "top_of_the_path": ["N 1.46 -0.44 1.40", "N 0.56 0.01 1.96", "C -0.86 2.09 0.00", "C -1.15 3.50 0.00", "C 2.43 -4.23 -0.04", "C 1.23 -2.07 -0.10", "C 2.42 -2.80 -0.02", "C 2.33 -0.04 0.30", "C 3.63 -0.71 0.18", "C 0.95 2.15 0.01", "C 2.21 1.40 0.03", "C 0.00 4.31 -0.02", "C 1.18 3.56 -0.02", "C 3.66 -2.11 0.10", "C 4.86 0.00 0.09", "C 3.55 2.10 -0.02", "C 4.84 1.42 0.04", "C 3.64 3.53 -0.06", "C -3.61 -0.75 0.00", "C -2.48 -2.79 -0.02", "C -2.24 -0.30 -0.01", "C -2.07 1.19 0.00", "C -0.04 -4.13 -0.04", "C 1.19 -4.90 -0.05", "C -1.39 -1.87 -0.03", "C -0.08 -2.58 -0.05"]}, "notes_on_the_results": {"doubts": ["Another proposed path gave no reliable top, and could be lower."]}, "run_times": ["r²SCAN+rVV10 relaxations of the perfect sheet's unit in VASP, at eight lattice constants (2 atoms): 292 s on 8 vCPUs (AMD EPYC).", "r²SCAN+rVV10 relaxation in VASP, with any trials of other spin states, 6 runs (68 to 70 atoms): 2,249 to 14,185 s each on 16 vCPUs (AMD EPYC, Intel Xeon).", "r²SCAN+rVV10 relaxation in VASP, with any trials of other spin states (2 atoms): 235 s on 8 vCPUs (AMD EPYC).", "a search for resting places and paths, by the learned potential PET-MAD-S 1.6 (70 atoms): 1,398 s on 8 vCPUs (AMD EPYC).", "r²SCAN+rVV10 relaxation of one image across its path, in VASP, 109 runs (70 atoms): 534 to 15,010 s each on 16 vCPUs (AMD EPYC, Intel Xeon).", "r²SCAN+rVV10 search for a saddle in VASP, which didn't settle, 5 runs (70 atoms): 7,833 to 26,707 s each on 16 vCPUs (AMD EPYC, Intel Xeon).", "r²SCAN+rVV10 search for a saddle in VASP, with the guest's vibrations and any trials of other spin states there, 2 runs (70 atoms): 6,942 to 11,567 s each on 16 vCPUs (AMD EPYC, Intel Xeon).", "single points in VASP, with any trials of other spin states, by r²SCAN+rVV10, rev-vdW-DF2, RPBE+D3(0), 5 runs (68 to 70 atoms): 4,630 to 17,581 s each on 16 vCPUs (AMD EPYC, Intel Xeon).", "single points in VASP, with any trials of other spin states, by r²SCAN+rVV10, HSE06+D3(BJ), 5 runs (68 to 70 atoms): 2,067 to 19,164 s each on 32 vCPUs (AMD EPYC, Intel Xeon).", "single points in VASP, with any trials of other spin states, by r²SCAN+rVV10 (68 atoms): 3,959 s on 16 vCPUs (Intel Xeon).", "the guest's vibrations by finite differences, in r²SCAN+rVV10, in VASP (2 atoms): 489 s on 8 vCPUs (AMD EPYC).", "single points in VASP, with any trials of other spin states, by r²SCAN+rVV10, rev-vdW-DF2, RPBE+D3(0) (2 atoms): 185 s on 8 vCPUs (Intel Xeon).", "single points in VASP, with any trials of other spin states, by r²SCAN+rVV10, HSE06+D3(BJ) (2 atoms): 123 s on 8 vCPUs (Intel Xeon).", "single points in VASP, with any trials of other spin states, by r²SCAN+rVV10 (2 atoms): 56 s on 8 vCPUs (AMD EPYC)."]}